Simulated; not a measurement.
{"formula": "FeAsS", "space_group": "P2_1/c", "property": "band gap under pressure", "method": {"name": "r²SCAN, from cells of slightly less and more volume with the shape and atoms relaxed, at 0 K", "program": "dft", "known_error": "In our tests of r²SCAN on nine mostly stiff crystals without moments, the gap's dE/d ln V was on average 1.0 eV from the measured one and its dE/dP 7 meV per GPa, though a soft crystal's error per GPa can be many times that."}, "structure": {"cell": {"a": 5.697, "b": 5.643, "c": 5.714, "beta": 111.72}, "sites": [["Fe", "4e", 0.2126, 0.0087, 0.2038], ["As", "4e", 0.3527, 0.6304, 0.1288], ["S", "4e", 0.1523, 0.1304, 0.8225]], "relaxed_in": "r²SCAN", "starting_structure": "a measured one from the Crystallography Open Database"}, "values": {"gap_slope_with_pressure_meV_per_GPa": 10.2, "gap_slope_with_log_volume_eV": -1.54, "least_direct_gap_slope_with_log_volume_eV": -2.42, "hydrostatic_bulk_modulus_GPa": 152}, "measured": ["Measured: bulk modulus 123 GPa (powder, synchrotron X-ray diffraction in a diamond anvil cell to 28.2 GPa)."], "ground_state": {"method": "r²SCAN", "program": "dft", "energy_above_hull_meV_per_atom": 5, "band_gap_eV": 0.83, "magnetic_order": "none"}, "notes_on_the_results": {"notes": ["With 2% less and more volume (steps of 0.02 in ln V), and the shape and atoms relaxed, the pressure changes by +3.18 and −2.89 GPa, which is a bulk modulus of 152 GPa. Each 1% of volume changes a by 0.33%, b by 0.32% and c by 0.32%, and the angles too.", "The r²SCAN gap changes by +32 meV when squeezed and by −30 meV when stretched, so dE/d ln V is −1.54 eV and dE/dP is 10.2 meV per GPa.", "The least direct gap changes by +48 meV when squeezed and by −49 meV when stretched, so its dE/d ln V is −2.42 eV and its dE/dP is 16.0 meV per GPa.", "The remaining notes are on the crystal's structure and ground state.", "At its size, the gap in r²SCAN is typically 20 to 40% too narrow, by our tests, and can be under half the real one."]}, "run_times": {"this_property": ["r²SCAN relaxation in a fixed cell, 7 runs (12 atoms, 252 k-points): from 10 s (1 step) to 23 s (6 steps) on 16 vCPUs (AMD EPYC), summing to 2.0 min.", "r²SCAN single point with band energies, 3 runs (12 atoms, 150 k-points, bands at 96 k-points): 8 to 9 s each on 16 vCPUs (AMD EPYC), summing to 26 s.", "Together these used 39 vCPU-minutes."]}}